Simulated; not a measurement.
{"formula": "CsPu(AsO4)2", "space_group": "P-3", "property": "electric field gradients and quadrupole couplings", "method": {"name": "r²SCAN+U (U = 1 eV on Pu)", "program": "dft", "known_error": "In our tests on 74 crystals, none a known magnet or with a U, 83 quadrupole couplings lay typically 10% from the measured ones, but small ones can be far off, and in four salts with nearly degenerate d orbitals Fe's Mössbauer splittings were mostly 1.6 to 3 times too large."}, "notes": ["The gradients are for atoms at rest. Vzz is the tensor's principal value of largest size. A coupling is the size of eQVzz/h, for the isotope's tabulated quadrupole moment Q (Stone, IAEA, INDC(NDS)-0833, 2021). A site's number counts its element's sites in the structure's order.", "Spin–orbit coupling is left out, which can move the gradients at and beside Pu. In our tests it moved some heavy elements' by next to nothing, and Bi's in Bi₂Se₃ by over half.", "The gradients are those of the magnetic state, whose order, uneven filling of the orbitals or slight distortion can give a site a gradient or an asymmetry that the structure's symmetry forbids. Where it makes a site's atoms differ, the largest is given. An NQR line leaves out the hyperfine field of that order, which would split it.", "The remaining notes are on the crystal's structure and ground state.", "r²SCAN+U can choose the wrong magnetic order, or give one to a crystal that really has none."], "caution": "The crystal's structure or ground state is in some doubt; see the notes after the results.", "values": {"sites": {"Cs": {"Vzz_1e21_V_per_m2": 9.35, "asymmetry": 0.0, "isotope": "133Cs", "quadrupole_coupling_size_MHz": 0.775, "highest_NQR_line_MHz": 0.166}, "Pu": {"Vzz_1e21_V_per_m2": null}, "As": {"Vzz_1e21_V_per_m2": -11.7, "asymmetry": 0.0, "Vzz_axis": "along c (towards a neighbouring O)", "isotope": "75As", "quadrupole_coupling_size_MHz": 88.0, "highest_NQR_line_MHz": 44.0}, "O1": {"Vzz_1e21_V_per_m2": 14.4, "asymmetry": 0.0, "isotope": "17O", "quadrupole_coupling_size_MHz": 8.9, "highest_NQR_line_MHz": 2.67}, "O2": {"Vzz_1e21_V_per_m2": 11.9, "asymmetry": 0.31, "isotope": "17O", "quadrupole_coupling_size_MHz": 7.35, "highest_NQR_line_MHz": 2.17}}}, "structure": {"cell": {"a": 5.258, "c": 9.414}, "sites": [["Cs", "1a", 0, 0, 0], ["Pu", "1b", 0, 0, 0.5], ["As", "2d", "1/3", "2/3", 0.2933], ["O", "2d", "1/3", "2/3", 0.1201], ["O", "6g", 0.0539, 0.3483, 0.3635]], "relaxed_in": "r²SCAN+U (U = 1 eV on Pu)", "starting_structure": "a calculated one from the Alexandria database"}, "ground_state": {"method": "r²SCAN+U", "program": "dft", "energy_above_hull_meV_per_atom": 31, "magnetic_order": "ferromagnetic", "kind_of_order_is_decided_in_this_method": false}, "notes_on_the_results": {"notes": ["In 10²¹ V/m², Vzz comes out as −21.9 (asymmetry 0.00) at Pu. That isn't given as a value, since the f shell may be partly filled, and this calculation can't be relied on for which of its orbitals are filled.", "By Löwdin's projections, As's p orbital along the axis of Vzz holds 0.65 electrons, and the two across it 0.66 each on average. These counts move charge from anions to cations, so they compare only between sites with like neighbours, and to about 0.03 electron. In our tests an imbalance of under 0.2 electron followed the gradient poorly.", "The remaining notes are on the crystal's structure and ground state.", "The ground state's moments on plutonium are the spins alone, without the orbital moments that spin–orbit coupling brings. The real moments on plutonium, and their order, may be quite different, or they may vanish.", "The magnetic order is undecided, since the lowest states are too close to rank with confidence.", "The gap depends on the order: in r²SCAN+U and on the same k-points, another state, with opposed spins and no net moment, has a gap that is 0.05 eV wider.", "The electrons with a U may settle in several states, and this is the lowest that a search found in this cell."]}, "run_times": {"this_property": ["r²SCAN+U single point with electric field gradients (12 atoms, 196 k-points, spin-polarised): 19 s on 16 vCPUs (Intel Xeon).", "r²SCAN+U single point (12 atoms, 196 k-points, spin-polarised): 22 s on 16 vCPUs (Intel Xeon).", "Together these used 11 vCPU-minutes."]}}